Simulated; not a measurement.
{"formula": "La2RuPt3Al4", "space_group": "P-4m2", "property": "optical response and colour of a metal", "method": {"name": "r²SCAN", "program": "dft", "known_error": "In our tests on 21 metals, its reflectance near 633 nm missed the measured one by 4 percentage points in the median, but by 19 to 28 in copper, TiN and AuAl₂, and in an earlier test by 38 in VN."}, "notes": ["The spectrum is that of independent particles, without local fields or spin–orbit coupling. The free electrons' damping isn't calculated, but taken as 0.1 eV. The transitions between bands are smeared by 0.1 eV, and their lifetimes, which would smooth peaks and dips, are left out.", "A reflectance is a flat surface's at normal incidence, and the colour is that of its mirror reflection in daylight. They and ε are means over polarisations. The film is free-standing and has that mean ε, and the sunlight is AM1.5G. The sphere is far smaller than the wavelength, and a value for a range is a mean over photon energy.", "r²SCAN misplaces the f levels of La, so the transitions from or to them are unreliable.", "The lowest plasmon is taken as the first energy at which ε₁ rises through zero with an ε₂ under 2, or under 5 if that zero is sharp. The strongest peak of energy loss can lie far higher. Over 8 eV ε₁ often grazes zero, so the plasmon can be many eV wide, and another zero could have counted. Its energy hasn't been tested against measurement."], "values": {"unscreened_plasma_energy_of_free_electrons_eV": 3.75, "least_unscreened_plasma_energy_over_polarisations_eV": 2.95, "polarisation_of_plasmon_and_onset": "across c", "lowest_plasmon_eV": 14.15, "interband_onset_eV": null, "reflectance_percent": {"450 nm": 52, "550 nm": 55, "633 nm": 57, "650 nm": 57}, "permittivity_at_633_nm": {"ε1": -3.8, "ε2": 18}, "interband_ε2": {"0.5 eV": 52, "0.75 eV": 45, "1 eV": 37, "1.25 eV": 28, "1.5 eV": 23, "2 eV": 18, "3 eV": 8.4, "5 eV": 6.5}, "plasmonic_quality_−ε1/ε2_at_633_nm": 0.2, "colour_CIELAB": {"L*": 79, "a*": -2, "b*": 3, "C*": 3}, "sunlight_absorbed_by_an_opaque_piece_percent": 41, "daylight_through_a_10_nm_film_percent": 26, "width_of_hyperbolic_range_eV": 0.0, "absorption_of_a_small_sphere_in_water_um2_per_um3": {"400 to 700 nm": 20, "700 to 1350 nm": 5.4}, "mean_interband_ε2_from_800_to_2500_nm": 36}, "structure": {"cell": {"a": 4.354, "c": 10.167}, "sites": [["La", "2g", 0, 0.5, 0.2397], ["Ru", "1a", 0, 0, 0], ["Pt", "1b", 0.5, 0.5, 0], ["Pt", "2g", 0, 0.5, 0.6311], ["Al", "1c", 0.5, 0.5, 0.5], ["Al", "1d", 0, 0, 0.5], ["Al", "2g", 0, 0.5, 0.8806]], "relaxed_in": "r²SCAN", "starting_structure": "a calculated one from the Alexandria database"}, "ground_state": {"method": "r²SCAN", "program": "dft", "energy_above_hull_meV_per_atom": 28, "magnetic_order": "none"}, "notes_on_the_results": {"notes": ["The free electrons' plasma energy is 3.75 eV (4.1 across c and 2.9 along c). The plasmon is given for light polarised across c, where the crystal conducts best. That polarisation's ε₁ first rises through zero at 1.27 eV, but with an ε₂ of 28 that is too damped to count as a plasmon. The lowest zero that is sharp, or has little loss, is the plasmon at 14.15 eV.", "For light polarised across c, the ε₂ of the transitions between bands is already over 1 at 0.3 eV, the lowest energy that is looked at, so no onset is given. A clear window, in which it stays under 1 just above the plasmon, is looked for only where the plasmon lies under 5 eV.", "At 633 nm, depending on the polarisation, it reflects 55% across c and 60% along c, a contrast of 4 points by the unrounded values.", "The absorption of a small sphere of it in water has no strong, clear peak between 0.5 and 5 eV, but rises to 76 μm² per μm³ by 5 eV. The sphere's plasmon needs ε₁ near −3.5 and a small ε₂.", "From 5.46 eV to 6.53 eV, ε₁ is negative for one polarisation and positive for another, and that is the widest of several such stretches. But to count as hyperbolic it has to be larger in size than ε₂ in both, and no such range is 0.05 eV wide. Within that stretch it comes nearest at 5.72 eV, where ε is 0.99 + 5.4i across c and −1.2 + 5.7i along c."]}, "run_times": {"this_property": ["r²SCAN single point with independent-particle optics (10 atoms, 294 k-points, 147-point k-mesh for the optics, 155 bands, k·p interpolation between the k-points): 97 s on 4 vCPUs (AMD EPYC)."]}}